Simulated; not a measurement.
{"formula": "TbB4", "space_group": "P4/mbm", "property": "relaxed structure and ground state", "method": {"name": "revPBE+D3", "program": "our DFT code", "in_general": "The crystal is relaxed with density functional theory in our DFT code, a plane-wave PAW code, using revPBE+D3, with spin. That is revPBE, a GGA functional, with the D3(BJ) correction for dispersion forces. DFT starts from a learned potential's guess (PET-MAD or PET-OMat) where that lies near the starting structure, and from the starting structure too where the guess goes far. A few collinear magnetic orders are tried wherever a moment survives, and the relaxation keeps the starting symmetry unless such an order lowers it. All this is at 0 K, for perfectly ordered crystals, without zero-point energy, spin–orbit coupling or a Hubbard U.", "caveats": ["Holding 4f in the core can leave false steps in formation energy against La and Lu, which keep it in the valence. We haven't measured them in revPBE+D3. A frozen 4f shell overstates the lanthanides' contraction. In our r²SCAN tests against measured cells, insulators' volumes were typically 2% too large with Pr or Nd and 1 to 2% too small with Dy to Tm, against 0.5% too large with Y, La or Lu.", "Our PAW files hold the 4f electrons of Tb in the core, as those of a trivalent ion, so its 4f moments and levels are left out unless a method treats that shell by name."]}, "notes": ["Tb is calculated as trivalent, with its 4f electrons held in the core, so their moment and levels are left out. Its PAW file is pslibrary's, regenerated by Quantum ESPRESSO 7.5's atomic code with an added f projector that was set by agreement with VASP.", "Holding 4f in the core can leave false steps in formation energy against La and Lu, which keep it in the valence. We haven't measured them in revPBE+D3. A frozen 4f shell overstates the lanthanides' contraction. In our r²SCAN tests against measured cells, insulators' volumes were typically 2% too large with Pr or Nd and 1 to 2% too small with Dy to Tm, against 0.5% too large with Y, La or Lu."], "structure": {"cell": {"a": 7.046, "c": 3.99}, "sites": [["Tb", "4g", 0.1821, 0.6821, 0], ["B", "4e", 0, 0, 0.203], ["B", "4h", 0.413, 0.913, 0.5], ["B", "8j", 0.0391, 0.1765, 0.5]], "relaxed_in": "revPBE+D3", "starting_structure": "a measured one from the Crystallography Open Database", "before_relaxation": {"space_group": "P4/mbm", "cell": {"a": 7.12, "c": 4.031}, "sites": [["Tb", "4g", 0.183, 0.683, 0], ["B", "4e", 0, 0, 0.207], ["B", "4h", 0.418, 0.918, 0.5], ["B", "8j", 0.044, 0.176, 0.5]]}}, "values": {"volume_Å3_per_atom": 9.91, "density_g_per_cm3": 6.78, "formation_energy_eV_per_atom": -0.654, "band_gap_eV": 0.0, "magnetic_order_without_4f_moments": "none"}, "measured": ["Measured at an unlisted temperature: a = 7.120 Å and c = 4.031 Å (Elf et al., Solid State Communications, 1981; COD 1511519). The relaxed volume is 3.1% smaller. In the measured cell, the relaxed fractional coordinates put every atom within 0.05 Å of its measured place."], "notes_on_the_results": {"notes": ["Relaxed TbB₄: space group P4/mbm, 20 atoms in the primitive cell, 9.91 Å³ per atom, 6.78 g/cm³", "Neighbours: Tb has 18 B at 2.71 to 3.05 Å and 5 Tb (1 at 3.63 and 4 at 3.65 Å). B1 has 5 B (1 at 1.62 and 4 at 1.74 Å) and 4 Tb at 2.71 Å. B2 has 3 B (2 at 1.70 and 1 at 1.73 Å) and 6 Tb (4 at 2.83 and 2 at 3.05 Å). B3 has 5 B (1 at 1.70, 2 at 1.74 and 2 at 1.80 Å) and 4 Tb (2 at 2.72 and 2 at 2.80 Å).", "Formation energy: −0.654 eV per atom, from hcp Tb (space group P6_3/mmc) and α-rhombohedral B (space group R-3m).", "Magnetism: no moments survive from a start with parallel spins. Tb's 4f moment is left out, since its 4f electrons are held in the core.", "Band gap (revPBE+D3): none, so it is a metal. Its electrons could fill whole bands, but these overlap the next by at least 0.92 eV. The density of states at the Fermi level, averaged over about 0.1 eV, is 0.09 per eV per atom."]}, "run_times": {"this_calculation": ["Our DFT code, revPBE+D3 single point, 4 runs (20 atoms): from 9 s (160 k-points, light settings) to 21 s (48 k-points, spin-polarised) on 4 vCPUs (Intel Xeon), summing to 67 s.", "Our DFT code, revPBE+D3 relaxation (20 atoms, 180 k-points, 6 steps): 14 s on 16 vCPUs (AMD EPYC).", "Our DFT code, revPBE+D3 single point with band energies (20 atoms, 216 k-points, bands at 138 k-points): 14 s on 16 vCPUs (Intel Xeon).", "s-dftd3, D3 dispersion energies at several volumes (20 atoms): 1 s on 4 vCPUs (AMD EPYC).", "Together these used 12 vCPU-minutes."]}}